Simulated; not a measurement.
{"formula": "Al6Ge5", "space_group": "R-3c", "property": "Seebeck coefficient against doping and temperature", "of": {"carriers": "electrons"}, "method": {"name": "Boltzmann equation at a constant relaxation time, on HSE06's bands with spin–orbit coupling, as our own script fitted them to its levels and r²SCAN's", "program": "The DFT code and BoltzTraP2 26.3.1", "known_error": "In our tests on 16 doped crystals with gaps under 1 eV in r²SCAN, it missed 66 measured coefficients by 20 μV/K in the median, and nine in ten by under 70."}, "notes": ["BoltzTraP2 interpolated the bands from 588 k-points that symmetry leaves distinct, and misses further points near the edges by about 4 meV.", "Each mass is that of one parabolic band with as many electrons and the same conductivity or Seebeck coefficient. Those are of the electrons alone, and count the undoped crystal's own among them.", "The values without an axis are for grains of all orientations side by side.", "While one sign of carrier conducts, the coefficient depends on how the relaxation time changes with energy, and not on its length. The second set of values has scattering in proportion to the density of states, which in doped crystals missed measurements by more, nearly always falling short, and sometimes had the wrong sign.", "The highest power factor is sought among the dopings of 10¹⁷ to 10²¹ per cm³ that give the coefficient the carriers' own sign, and leave the Fermi level within 0.5 eV of the gap.", "Doping only moves the Fermi level in the static crystal's bands, which is crude at 10²¹ per cm³. Phonon drag and polarons are left out, and whether the crystal can be so doped or so heated isn't calculated."], "caution": "Some of these results are doubtful; see the notes after them.", "structure": {"cell": {"a": 11.456, "c": 11.665}, "sites": [["Al", "36f", 0.0763, 0.2388, 0.4091], ["Ge", "12c", 0, 0, 0.1435], ["Ge", "18e", 0.3498, 0, 0.25]], "relaxed_in": "r²SCAN", "starting_structure": "a calculated one from the Materials Project"}, "values": {"net_doping_per_cm3": [1e+18, 1e+19, 1e+20, 1e+21], "seebeck_coefficient_microvolt_per_K": {"300 K": [-540, -345, -171, -48], "600 K": [-645, -450, -258, -95], "900 K": [-342, -492, -310, -132]}, "seebeck_coefficient_with_scattering_by_density_of_states_microvolt_per_K": {"300 K": [-464, -269, -100, -20], "600 K": [-563, -374, -186, -46], "900 K": [8, -398, -241, -76]}, "seebeck_coefficient_by_axis_microvolt_per_K": {"a": {"300 K": [-547, -351, -177, -46], "600 K": [-648, -453, -261, -90], "900 K": [-323, -489, -307, -124]}, "c": {"300 K": [-524, -328, -152, -54], "600 K": [-636, -440, -251, -112], "900 K": [-404, -502, -318, -154]}}, "conductivity_over_relaxation_time_1e18_per_ohm_m_s": {"300 K": [0.11, 1.1, 10, 78], "600 K": [0.093, 0.92, 8.9, 70], "900 K": [0.18, 0.79, 7.6, 63]}, "conductivity_over_relaxation_time_by_axis_1e18_per_ohm_m_s": {"a": {"300 K": [0.12, 1.2, 11, 91], "600 K": [0.1, 1.0, 10, 80], "900 K": [0.2, 0.89, 8.5, 70]}, "c": {"300 K": [0.097, 0.96, 8.4, 51], "600 K": [0.071, 0.7, 6.6, 50], "900 K": [0.12, 0.59, 5.7, 48]}}, "undoped_seebeck_coefficient_microvolt_per_K": {"600 K": -205, "900 K": -133}, "undoped_seebeck_coefficient_with_scattering_by_density_of_states_microvolt_per_K": {"600 K": 318, "900 K": 194}, "undoped_seebeck_coefficient_by_axis_microvolt_per_K": {"a": {"600 K": -135, "900 K": -111}, "c": {"600 K": -500, "900 K": -210}}, "undoped_conductivity_over_relaxation_time_1e18_per_ohm_m_s": {"600 K": 0.0066, "900 K": 0.15}, "undoped_conductivity_over_relaxation_time_by_axis_1e18_per_ohm_m_s": {"a": {"600 K": 0.0079, "900 K": 0.18}, "c": {"600 K": 0.0038, "900 K": 0.1}}, "undoped_carriers_of_each_sign_per_cm3": {"600 K": 4.1e+16, "900 K": 1.1e+18}, "fermi_level_above_the_conduction_band_bottom_eV": {"300 K": [-0.1, -0.03, 0.04, 0.19], "600 K": [-0.26, -0.14, -0.01, 0.17], "900 K": [-0.4, -0.27, -0.08, 0.14]}, "conductivity_mass_in_electron_masses": {"300 K": [0.25, 0.25, 0.27, 0.36], "600 K": [0.3, 0.31, 0.32, 0.4], "900 K": [0.36, 0.36, 0.37, 0.45]}, "seebeck_mass_in_electron_masses": {"300 K": [1.4, 1.5, 1.6, 1.6], "600 K": [1.7, 1.7, 1.7, 1.7], "900 K": [1.7, 1.7, 1.7, 1.7]}, "highest_power_factor_over_relaxation_time_1e10_W_per_m_K2_s": {"300 K": 34, "600 K": 78, "900 K": 110}, "doping_at_that_power_factor_per_cm3": {"300 K": 3e+20, "600 K": 4e+20, "900 K": 6e+20}, "seebeck_coefficient_at_that_power_factor_microvolt_per_K": {"300 K": -116, "600 K": -157, "900 K": -167}, "gap_of_these_bands_eV": 0.78}, "ground_state": {"method": "r²SCAN", "program": "dft", "energy_above_hull_meV_per_atom": 47, "magnetic_order": "none"}, "notes_on_the_results": {"notes": ["The bands are r²SCAN's, corrected by a fit to HSE06's own levels at 36 k-points. Near the edges the fit misses a point that is left out of it by about 6 meV, on average.", "The bands have a gap of 0.78 eV, against a gap of 0.63 eV in r²SCAN with spin–orbit coupling.", "Within 0.3 eV of their bottom, the conduction bands have minima at a point near k = (0.31, 0.38, 0.19) (12 valleys), at a point near k = (0, 0.23, 0.27) (6 valleys, 0.17 eV higher), at a point near k = (0, 0.35, 0.46) (6 valleys, 0.24 eV higher) and at a point near k = (0.25, 0.75, 0.06) (6 valleys, 0.25 eV higher). Here k is in the reciprocal axes of the conventional cell. Valleys with a barrier of under 15 meV between them count as one.", "The undoped crystal's own electrons and holes change the coefficient by 10 μV/K or more up to 10¹⁹ per cm³ at 900 K, and the second set's often at heavier doping and lower temperature too. Those values hang on the gap, and on giving electrons and holes the same relaxation time.", "The undoped values hang on the gap, and the coefficient above all on the assumption that electrons and holes have the same relaxation time. At 600 and 900 K the two sets disagree even in its sign, so the bands alone don't settle it. At 600 K they hold only for a perfect crystal, since a real one's defects can outnumber so few carriers. At 300 K the gap is too wide for the sums to give them.", "The remaining notes are on the crystal's structure and ground state.", "At its size, the gap in r²SCAN is typically 20 to 40% too narrow, by our tests, and can be under half the real one."]}, "run_times": {"this_property": ["r²SCAN+SOC single point with band energies, 13 runs (22 atoms, 54 k-points): from 13 s (bands at 8 k-points) to 61 s (bands at 64 k-points) on 16 vCPUs, summing to 9.4 min.", "Gaussian-process model of a hybrid's correction to the bands, 3 runs: 3 to 4 s each on 4 vCPUs (AMD EPYC), summing to 11 s.", "HSE06+SOC single point with band energies, 5 runs (22 atoms, 3×3×3 k-mesh, bands at 6 k-points, light settings): 4.0 to 5.7 min each on 16 vCPUs (AMD EPYC), summing to 25 min.", "BoltzTraP2, band interpolation and Boltzmann transport (22 atoms, 16 bands, 588 irreducible k-points): 10 s on 4 vCPUs (AMD EPYC).", "BoltzTraP2, band interpolation and search for valleys (22 atoms, 16 bands, 588 irreducible k-points): 9 s on 4 vCPUs (AMD EPYC).", "Together these used 9.1 vCPU-hours."]}}